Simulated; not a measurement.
{"title": "Next cycle's ligand exchange, on β-Si₃N₄(0001) with 6.0 NH₂ and 6.0 NH per nm²: first AlMe₃ monomer binds at N–H and loses Me as CH₄; then NH₃ replaces the grafted group's Me with NH₂, releasing CH₄ (twice); and in this step TaCl₅ binds at the grafted group's N–H and loses Cl as HCl", "sort": "next cycle's ligand exchange", "process": "Steps of this sort occur in a precursor's half-cycle of atomic layer deposition. These molecules and this surface are one of many combinations that were calculated for comparison, and need not be a working process.", "equation": "Al–N–H* + TaCl₅ → Al–N–TaCl₄* + HCl", "notation": "A star marks what is bound to the surface. The atoms before a grafted atom count the surface's hydrogens that its ligands have taken, and it may be bonded to more. Me is methyl.", "surface": "β-Si₃N₄(0001) with 6.0 NH₂ and 6.0 NH per nm², carrying the product of N–H* + AlMe₃ → N–AlMe₂* + CH₄, and then of N–AlMe₂* + NH₃ → N–AlMe(NH₂)* + CH₄, and then of N–AlMe(NH₂)* + NH₃ → N–Al(NH₂)₂* + CH₄. Its Al atom is bonded to one N and two NH₂ of the face's own", "molecules": ["AlMe₃, trimethylaluminium (TMA)", "NH₃, ammonia", "TaCl₅, tantalum pentachloride", "HCl, hydrogen chloride"], "series": [{"series": "on β-Si₃N₄(0001) with 6.0 NH₂ and 6.0 NH per nm², at a grafted M–NH₂: TaCl₅ binds at N–H and loses Cl as HCl", "what_changes": "the hydroxide or amide that is grafted beneath", "here": "Al(NH₂)₂"}], "method": {"slab": "The slab was cut from the bulk crystal, with five atomic planes. Its lowest layers are held at the bulk's places, and their cut bonds are capped with H. Its top was annealed with the learned potential PET-MAD-S 1.6, and r²SCAN+rVV10 then chose among several forms. The cell has r²SCAN+rVV10's own lattice constants. The crystal's own narrow channels run straight through the slab, to its held back. For this record DFT relaxed all but the 60 held atoms of the slab's 165 (AlSi₄₅N₇₁H₄₈), in a periodic cell of 13.16 by 13.16 Å at 120° (1.50 nm²) that is 27.5 Å high. Any DFT that went into making the slab beforehand, as for its lattice constants, was done in our DFT code, another plane-wave PAW code.", "dft": "Plane-wave PAW DFT in VASP 6.6.1, with a cutoff of 500 eV, the Γ point alone, Gaussian smearing of 0.01 eV and a dipole correction. Each gas is one molecule in a box, at the same cutoff. The PAW datasets are VASP's Al, Cl_h, H_GW, N_GW_new, Si and Ta_sv_GW, whose projectors are applied in real space on slabs. Structures were converged on r²SCAN+rVV10's own forces, to 0.03 eV/Å unless a doubt says otherwise, by our optimiser, in which a learned potential only chooses the next point. Each energy is then a single point from a fresh start, with its total moment held at a whole number. Where a closed shell on a slab had orbitals that polarise easily, or a narrow gap, a start with opposed moments was tried too, and a triplet if that won, if the gap was narrow or, in r²SCAN+rVV10, if one atom had filled and empty levels close together. A molecule with a small gap was tried at other total moments. Other methods began from r²SCAN+rVV10's moments, and on a slab kept an open shell's total. The lowest state is given, and that search can miss a lower one. The values in HSE06-D3(BJ), rev-vdW-DF2 and RPBE are such single points on r²SCAN+rVV10's structures, and not those methods' own minima or saddles. RPBE has no dispersion term, so can put a state that dispersion binds, as it does a large adsorbed molecule, far too high. Short launches in RPBE start each run, seed its spins, and print the charges of r²SCAN+rVV10's orbitals, which they then hold still. Their energies and forces, of which VASP can warn, aren't used.", "search": "Paths were searched with the potential PET-MAD (PET-MAD-S 1.6, learned from r²SCAN without spin), with D3(BJ) added. From 14 choices of reacting atoms it relaxed 208 poses with the bonds half made, tried to climb from 32 of them to saddles, and drove the bonds from 20 other starts, and found 35 paths, repeats included. The choices were of these sorts: at an NH₂ bonded to one Al, with that group's own hydrogen; at an NH₂ bonded to one Al, with the proton brought to an NH₂ bonded to one Si; at an NH₂ bonded to one Al, with the proton brought to an NH bonded to two Si; at an NH₂ bonded to one Al, with the proton brought to an NH₂ bonded to one Al. A second learned potential made 161 further searches for saddles and relaxed 200 poses of the adsorbed gas. The path that is given began as the second potential's proposal. 6 of the lowest paths were then tried in DFT. The record gives one that runs downhill from the gas if there is one, and otherwise the lowest, preferring those without side reactions. Each saddle has a negative curvature in DFT, and was followed down on both sides. A lower path, or another reaction altogether, may exist. Any barrier between the gas and the path's start wasn't searched for in DFT.", "zero_point_terms": "They are harmonic, from the vibrations of 12 atoms at and around the reacting bonds, with all the others held. Each is for r²SCAN+rVV10's own states, and needn't suit a method whose value is between others. DFT's are from central differences of 0.03 Å, which soften the turning of an X–H, so that a free H₂'s or HF's reads up to about 200i cm⁻¹. "}, "known_errors": ["This sort of step missed our check against measurements. Against 4 measured apparent activation energies, of silanes with silica's OH and of water with Al–CH₃, with zero-point terms added, r²SCAN+rVV10 was off by 0.27 eV on average (31% of their mean size), and too low in 2. On the same structures the error was 0.26 eV (30%) in HSE06-D3(BJ), 0.28 eV (33%) in rev-vdW-DF2, 0.48 eV (56%) in RPBE. Of 5 differences over 0.3 eV between those cases, r²SCAN+rVV10 had the right sign in 3, and was off by 0.45 eV (55%) on average. One reference was measured in supercritical CO₂, and one is our slope through two measured rates. No barrier of a metal precursor, or on a nitride, was checked. As a rough test of energies, one molecule's ligand exchanges in r²SCAN+rVV10 released this share of a whole cycle's measured heat, which includes the film's condensation: 72% for Al₂O₃. These checks, and any counts of repeated searches, are from calculations in our DFT code, another code. On our DFT code's structures for 81 cases, VASP's barriers and energies differed from that code's by a mean 0.016 eV in r²SCAN+rVV10 (1.4% of their mean size), by 0.009 eV or less in HSE06-D3(BJ) and RPBE (under 1%), and by 0.031 eV in rev-vdW-DF2 (3%). In the 38 quickest of 64 cases that were repeated whole, r²SCAN+rVV10's values differed by a median 0.013 eV (1%). But three of those searches ended with another path or site, and had values up to fourfold, or 1.5 eV, apart.", "In 97 random steps of this kind, searched with one potential, a second search with twice the tries found a path more than 0.1 eV lower, or one with no barrier, in 16, where barriers averaged 0.9 eV. Three slower ones hadn't ended, and neither search can find a mechanism that wasn't among its routes.", "In our DFT code, a finer k-mesh moved barriers and reaction energies by under 0.01 eV on average (under 1%), and by 0.17 eV at most.", "Energies are electronic ones, extrapolated to no smearing, with no zero-point, thermal or entropy terms and no spin–orbit coupling. They hold for this slab and coverage, and the slab's size wasn't varied for this case."], "doubts": ["Some of these results are doubtful; see the notes after them."], "reacting_bonds": {"site_and_mechanism": "at an NH₂ bonded to one Al, with that group's own hydrogen", "bonds_to_form": ["Ta166–N162"], "bonds_to_break": ["N162–H165", "Ta166–Cl167"], "pairs_that_the_search_drew_together": ["H165–Cl167"]}, "outcome": "Two saddles were found on the path. The path's largest rise is from the adsorbed complex to the products apart.", "values": [{"quantity": "barrier", "definition": "The energy of saddle 2 less that of the adsorbed complex. It's the path's largest rise from a minimum to a later saddle. The path itself starts 0.66 eV above the latter, and no barrier between those two was calculated. In RPBE, another of the path's saddles or minima gives a larger value, which is the one given.", "eV": {"r²SCAN+rVV10": 0.98, "HSE06-D3(BJ)": 0.97, "rev-vdW-DF2": 0.98, "RPBE": 1.31}, "agreement": "The slab's 3 methods with dispersion span 0.01 eV, or 1% of r²SCAN+rVV10's value.", "zero_point_term_to_add_eV": {"r²SCAN+rVV10": -0.18}}, {"quantity": "saddle's energy from the gas", "definition": "The energy of saddle 2 less that of the reactants apart. It's negative where the saddle lies below the gas's level. In RPBE, another of the path's saddles or minima gives a larger value, which is the one given.", "eV": {"r²SCAN+rVV10": -1.57, "HSE06-D3(BJ)": -1.79, "rev-vdW-DF2": -1.37, "RPBE": 0.22}, "agreement": "The slab's 3 methods with dispersion agree on the sign, and span 0.42 eV, or 27% of r²SCAN+rVV10's value. RPBE, without dispersion, has the opposite sign to r²SCAN+rVV10.", "zero_point_term_to_add_eV": {"r²SCAN+rVV10": -0.1}}, {"quantity": "reverse barrier, out of an earlier well", "definition": "The energy of saddle 1 less that of intermediate 1. It's the largest such rise on the way back from the path's end. In RPBE, another of the path's saddles or minima gives a larger value, which is the one given. Intermediate 1 comes before the step's own change is complete, and from the path's end back to it the largest rise is only 0.15 eV in r²SCAN+rVV10.", "eV": {"r²SCAN+rVV10": 0.24, "HSE06-D3(BJ)": 0.25, "rev-vdW-DF2": 0.23, "RPBE": 0.37}, "agreement": "The slab's 3 methods with dispersion span 0.02 eV, or 8% of r²SCAN+rVV10's value.", "zero_point_term_to_add_eV": {"r²SCAN+rVV10": 0.01}}, {"quantity": "largest rise", "definition": "Each method's own largest rise from one state to a later one, between the reactants and the products, among the states that it calculated. In r²SCAN+rVV10 it's from the adsorbed complex to the products apart.", "eV": {"r²SCAN+rVV10": 1.26, "HSE06-D3(BJ)": 1.19, "rev-vdW-DF2": 1.23, "RPBE": 1.31}, "agreement": "The slab's 3 methods with dispersion span 0.07 eV, or 6% of r²SCAN+rVV10's value.", "zero_point_term_to_add_eV": {"r²SCAN+rVV10": -0.2}}, {"quantity": "adsorption energy", "definition": "The energy of the adsorbed complex less that of the reactants apart. It's negative where the gas binds. The value includes a change of the surface's own, in which N158–H161 parted. Only places near the reacting sites were searched.", "eV": {"r²SCAN+rVV10": -2.55, "HSE06-D3(BJ)": -2.75, "rev-vdW-DF2": -2.34, "RPBE": -1.1}, "agreement": "The slab's 3 methods with dispersion agree on the sign, and span 0.41 eV, or 16% of r²SCAN+rVV10's value. RPBE, without dispersion, has the same sign as r²SCAN+rVV10.", "zero_point_term_to_add_eV": {"r²SCAN+rVV10": 0.07}}, {"quantity": "reaction energy", "definition": "The energy of the products apart less that of the reactants apart. It's negative where the step releases energy. The surface after was relaxed from this path's end, and may not be in its lowest form.", "eV": {"r²SCAN+rVV10": -1.3, "HSE06-D3(BJ)": -1.56, "rev-vdW-DF2": -1.11, "RPBE": -0.08}, "agreement": "The slab's 3 methods with dispersion agree on the sign, and span 0.45 eV, or 35% of r²SCAN+rVV10's value. RPBE, without dispersion, has the same sign as r²SCAN+rVV10.", "zero_point_term_to_add_eV": {"r²SCAN+rVV10": -0.13}}, {"quantity": "reaction energy to the lowest product found", "definition": "The same equation's energy, to the lowest product of a separate search over sites and conformers, which a learned potential proposed and DFT relaxed. No path to that product was calculated. This case's series take this value. Its route or site, before it relaxed: at an NH₂ bonded to one Al, with the proton brought to an NH bonded to two Si.", "eV": {"r²SCAN+rVV10": -1.53, "HSE06-D3(BJ)": -1.78, "rev-vdW-DF2": -1.39, "RPBE": -0.62}, "agreement": "The slab's 3 methods with dispersion agree on the sign, and span 0.39 eV, or 25% of r²SCAN+rVV10's value. RPBE, without dispersion, has the same sign as r²SCAN+rVV10."}, {"quantity": "reaction energy before anything leaves", "definition": "The energy of the path's end less that of the reactants apart.", "eV": {"r²SCAN+rVV10": -1.72, "HSE06-D3(BJ)": -2.0, "rev-vdW-DF2": -1.53, "RPBE": -0.15}, "agreement": "The slab's 3 methods with dispersion agree on the sign, and span 0.47 eV, or 27% of r²SCAN+rVV10's value. RPBE, without dispersion, has the same sign as r²SCAN+rVV10.", "zero_point_term_to_add_eV": {"r²SCAN+rVV10": -0.09}}, {"quantity": "desorption energy of what leaves", "definition": "The energy of the products apart less that of the path's end. It includes the surface's relaxation afterwards, and no barrier to it was searched for.", "eV": {"r²SCAN+rVV10": 0.43, "HSE06-D3(BJ)": 0.44, "rev-vdW-DF2": 0.41, "RPBE": 0.08}, "agreement": "The slab's 3 methods with dispersion agree on the sign, and span 0.03 eV, or 7% of r²SCAN+rVV10's value. RPBE, without dispersion, has the same sign as r²SCAN+rVV10.", "zero_point_term_to_add_eV": {"r²SCAN+rVV10": -0.04}}], "rate_constants": {"about": "log₁₀ of rates in s⁻¹ over one saddle at one site, by harmonic transition-state theory. Each takes its method's energies, and r²SCAN+rVV10's quantum vibrations of the atoms that the zero-point terms cover, with those under 50 cm⁻¹ raised to that. The spread is that of the methods with dispersion. It isn't the whole error, since tunnelling, other paths, anharmonic motion and the other atoms' entropy are left out. None is given where a barrier is too low for the theory, or from a molecule that the method binds by under 3kT. They haven't been checked against measurements, and aren't rates of growth or etching.", "tables": [{"of": "From the adsorbed complex over saddle 2. The molecule can desorb instead, so this doesn't rank gases by how readily they react. In RPBE another saddle or minimum gives a larger rise, so there the step is probably slower. The products lie above this saddle, so the whole step can be far slower.", "rates": [{"celsius": 100, "log10_per_second": {"r²SCAN+rVV10": 1.8, "HSE06-D3(BJ)": 2.0, "rev-vdW-DF2": 1.9, "RPBE": -1.0}, "spread_in_decades": 0.2}, {"celsius": 200, "log10_per_second": {"r²SCAN+rVV10": 4.2, "HSE06-D3(BJ)": 4.3, "rev-vdW-DF2": 4.2, "RPBE": 1.9}, "spread_in_decades": 0.1}, {"celsius": 300, "log10_per_second": {"r²SCAN+rVV10": 5.7, "HSE06-D3(BJ)": 5.8, "rev-vdW-DF2": 5.7, "RPBE": 3.8}, "spread_in_decades": 0.1}, {"celsius": 400, "log10_per_second": {"r²SCAN+rVV10": 6.8, "HSE06-D3(BJ)": 6.9, "rev-vdW-DF2": 6.8, "RPBE": 5.2}, "spread_in_decades": 0.1}]}, {"of": "Backwards from intermediate 1 over saddle 1. In RPBE another saddle or minimum gives a larger rise, so there the step is probably slower.", "rates": [{"celsius": 100, "log10_per_second": {"r²SCAN+rVV10": 8.7, "HSE06-D3(BJ)": 8.6, "rev-vdW-DF2": 8.8, "RPBE": null}, "spread_in_decades": 0.2}, {"celsius": 200, "log10_per_second": {"r²SCAN+rVV10": 9.5, "HSE06-D3(BJ)": 9.4, "rev-vdW-DF2": 9.5, "RPBE": null}, "spread_in_decades": 0.1}, {"celsius": 300, "log10_per_second": {"r²SCAN+rVV10": 9.9, "HSE06-D3(BJ)": 9.9, "rev-vdW-DF2": 10.0, "RPBE": null}, "spread_in_decades": 0.1}, {"celsius": 400, "log10_per_second": {"r²SCAN+rVV10": 10.3, "HSE06-D3(BJ)": 10.2, "rev-vdW-DF2": 10.3, "RPBE": null}, "spread_in_decades": 0.1}]}]}, "notes": ["HSE06-D3(BJ)'s exact exchange is on VASP's coarser grid (PRECFOCK = Fast). "], "states": {"about": "All of these are r²SCAN+rVV10's, unless a key names another method. An atom's number is its place in the cell, and a bonded neighbour is any atom within about 1.3 times the sum of the covalent radii, which at a saddle can be a mere contact. Energies count from the surface before the step, with any arriving gas far away. An imaginary wavenumber is from DFT's curvature along a direction that the optimiser's model gave, so its size is roughly a lower limit. Stiff vibrations are the harmonic ones above 1300 cm⁻¹, of the atoms around the reacting bonds alone. A slab's gap and edges are those of the whole thin slab at its k-points, surface states and underside included, so they aren't the material's own. Where a molecule has no bound empty level, its LUMO is a state of its box. The dipole is the whole cell's, and is positive where its positive end is on top. Bader's charges are from VASP's smooth valence density, in basins that critic2 found, and in tests lay up to 0.23 e from those of our DFT code (about 6% of Si's, and 10% of H's). ", "in_order": [{"state": "the surface before the step", "is": "a minimum", "lengths_Å": {"N162–H165": 1.01}, "stiff_vibrations_per_cm": [1563, 3481, 3491, 3577], "bonded_neighbours_Å": {"N162": "H164 1.01, H165 1.01, Al157 1.85", "H165": "N162 1.01"}, "bader_charges_e": {"N162": -1.59, "H165": 0.38}, "gap_eV": {"r²SCAN+rVV10": 3.64, "HSE06-D3(BJ)": 4.17}, "band_edges_from_the_vacuum_eV": {"r²SCAN+rVV10": {"highest_filled": -4.44, "lowest_empty": -0.8}, "HSE06-D3(BJ)": {"highest_filled": -5.02, "lowest_empty": -0.85}}, "dipole_e_Å": 0.59}, {"state": "the arriving gas", "is": "a molecule of TaCl₅", "lengths_Å": {"Ta166–Cl167": 2.27}, "bonded_neighbours_Å": {"Cl167": "Ta166 2.27"}, "bader_charges_e": {"Ta166": 2.5, "Cl167": -0.48}, "homo_lumo_gap_eV": {"r²SCAN+rVV10": 3.79, "HSE06-D3(BJ)": 4.65}}, {"state": "the adsorbed complex", "is": "a minimum off the path, the lowest that was found with the gas whole, which may lie at another site", "energy_eV": -2.55, "lengths_Å": {"Ta166–Cl167": 2.37, "Ta166–N158": 1.96, "Ta166–H160": 2.45}, "stiff_vibrations_per_cm": [1334, 1633, 1636, 2923, 3351, 3395], "bonded_neighbours_Å": {"N158": "H160 1.04, Al157 1.86, Ta166 1.96", "H160": "N158 1.04", "Cl167": "Ta166 2.37"}, "bader_charges_e": {"N158": -1.66, "H160": 0.47, "Ta166": 2.6, "Cl167": -0.59, "sum over the atoms from the gas": -0.51}, "gap_eV": {"r²SCAN+rVV10": 2.51, "HSE06-D3(BJ)": 3.42}, "dipole_e_Å": -1.33, "other_bonds_since_the_reactants": "N158–Ta166 and H161–N162 formed, and N158–H161 parted"}, {"state": "the path's start", "is": "a minimum", "energy_eV": -1.89, "lengths_Å": {"Ta166–N162": 2.2, "N162–H165": 1.02, "Ta166–Cl167": 2.53, "H165–Cl167": 2.26}, "other_bonds_since_the_reactants": "N142–Ta166 formed"}, {"state": "saddle 1", "is": "a saddle", "energy_eV": -1.63, "lengths_Å": {"Ta166–N162": 2.14, "N162–H165": 1.04, "Ta166–Cl167": 3.32, "H165–Cl167": 2.08}, "angles_deg": {"H165–N162–Ta166": 99, "Cl167–Ta166–N162": 62}, "stiff_vibrations_per_cm": [1492, 3091, 3447, 3485], "bonded_neighbours_Å": {"N162": "H164 1.02, H165 1.04, Al157 1.96, Ta166 2.14", "H165": "N162 1.04", "Cl167": "none"}, "bader_charges_e": {"N162": -1.56, "H165": 0.49, "Ta166": 2.61, "Cl167": -0.73}, "gap_eV": {"r²SCAN+rVV10": 1.53, "HSE06-D3(BJ)": 2.42}, "dipole_e_Å": -0.61, "other_bonds_since_the_reactants": "N142–Ta166 formed"}, {"state": "intermediate 1", "is": "a minimum", "energy_eV": -1.87, "lengths_Å": {"Ta166–N162": 2.12, "N162–H165": 1.06, "Ta166–Cl167": 4.29, "H165–Cl167": 2.14}, "stiff_vibrations_per_cm": [1523, 2806, 3410, 3481], "bonded_neighbours_Å": {"N162": "H164 1.02, H165 1.06, Al157 1.99, Ta166 2.12", "H165": "N162 1.06", "Cl167": "none"}, "bader_charges_e": {"N162": -1.56, "H165": 0.5, "Ta166": 2.62, "Cl167": -0.77}, "gap_eV": {"r²SCAN+rVV10": 1.5, "HSE06-D3(BJ)": 2.36}, "dipole_e_Å": -0.61, "other_bonds_since_the_reactants": "N142–Ta166 formed"}, {"state": "saddle 2", "is": "a saddle", "energy_eV": -1.57, "lengths_Å": {"Ta166–N162": 1.98, "N162–H165": 1.53, "Ta166–Cl167": 4.02, "H165–Cl167": 1.42}, "angles_deg": {"H165–N162–Ta166": 105, "Cl167–Ta166–N162": 44}, "stiff_vibrations_per_cm": [1332, 3358, 3465], "bonded_neighbours_Å": {"N162": "H164 1.03, Al157 1.92, Ta166 1.98", "H165": "Cl167 1.42", "Cl167": "H165 1.42"}, "bader_charges_e": {"N162": -1.55, "H165": 0.4, "Ta166": 2.62, "Cl167": -0.53}, "gap_eV": {"r²SCAN+rVV10": 1.85, "HSE06-D3(BJ)": 2.75}, "dipole_e_Å": -0.69, "other_bonds_since_the_reactants": "N142–Ta166 formed"}, {"state": "the path's end", "is": "a minimum", "energy_eV": -1.72, "lengths_Å": {"Ta166–N162": 1.9, "N162–H165": 3.19, "Ta166–Cl167": 4.39, "H165–Cl167": 1.31}, "stiff_vibrations_per_cm": [2469, 3382, 3487], "bonded_neighbours_Å": {"N162": "H164 1.03, Al157 1.89, Ta166 1.90", "H165": "Cl167 1.31", "Cl167": "H165 1.31"}, "bader_charges_e": {"N162": -1.53, "H165": 0.37, "Ta166": 2.59, "Cl167": -0.41}, "gap_eV": {"r²SCAN+rVV10": 1.93, "HSE06-D3(BJ)": 2.86}, "dipole_e_Å": -0.54, "other_bonds_since_the_reactants": "N142–Ta166 formed"}, {"state": "the surface after the step", "is": "a minimum", "lengths_Å": {"Ta166–N162": 1.91}, "stiff_vibrations_per_cm": [3388, 3493], "bonded_neighbours_Å": {"N162": "H164 1.03, Al157 1.88, Ta166 1.91"}, "bader_charges_e": {"N162": -1.53, "Ta166": 2.59}, "gap_eV": {"r²SCAN+rVV10": 2.05, "HSE06-D3(BJ)": 2.98}, "band_edges_from_the_vacuum_eV": {"r²SCAN+rVV10": {"highest_filled": -5.74, "lowest_empty": -3.68}, "HSE06-D3(BJ)": {"highest_filled": -6.35, "lowest_empty": -3.37}}, "dipole_e_Å": -0.49, "other_bonds_since_the_reactants": "N142–Ta166 formed"}, {"state": "the leaving gas", "is": "a molecule of HCl", "lengths_Å": {"H165–Cl167": 1.28}, "stiff_vibrations_per_cm": [2976], "bonded_neighbours_Å": {"H165": "Cl167 1.28", "Cl167": "H165 1.28"}, "bader_charges_e": {"H165": 0.29, "Cl167": -0.29}, "homo_lumo_gap_eV": {"r²SCAN+rVV10": 7.8, "HSE06-D3(BJ)": 8.31}}]}, "structures": {"about": "Positions in Å of the reacting groups and the atoms that hold them, with the vacuum along +z. The slab is periodic in its plane, so two bonded atoms may be printed a cell apart. The minima and saddles are r²SCAN+rVV10's."}, "notes_on_the_results": {"doubts": ["The path's start lies 0.66 eV above the adsorbed complex. No path up to it was converged, so a higher saddle may lie there. Or a much easier way may start from that complex.", "By the adsorbed complex, N158–H161 parted too. The equation doesn't show that, and the energies include it."]}, "run_times": ["search for the lowest product with the learned potential PET-MAD and D3(BJ), 4 runs (170 to 172 atoms): 489 to 896 s each on 16 vCPUs (AMD EPYC, Intel Xeon).", "first guesses at the step's saddles with the learned potential PET-MAD and D3(BJ), 4 runs (170 to 172 atoms): 481 to 975 s each on 16 vCPUs (AMD EPYC, Intel Xeon).", "relaxations with a learned potential, and not DFT, 5 runs (165 to 171 atoms): 39 to 61 s each on one shared H100.", "checks of the proposed structures with the learned potential PET-MAD and D3(BJ), 5 runs (170 to 172 atoms): 52 to 584 s each on 8 vCPUs (AMD EPYC, Intel Xeon).", "r²SCAN+rVV10 relaxation in VASP, with the learned potential PET-MAD choosing the steps (159 atoms): 1,488 s on 16 vCPUs (AMD EPYC).", "r²SCAN+rVV10 single point in VASP, after a rough start in RPBE, 29 runs (159 to 171 atoms): 253 to 1,491 s each on 32 vCPUs (AMD EPYC, Intel Xeon).", "r²SCAN+rVV10 relaxation of a molecule in VASP, with the learned potential PET-MAD choosing the steps, 4 runs (2 to 13 atoms): 53 to 1,055 s each on 8 vCPUs (AMD EPYC).", "r²SCAN+rVV10 single point of a molecule in VASP, after a rough start in RPBE, 4 runs (2 to 13 atoms): 99 to 684 s each on 8 vCPUs (AMD EPYC).", "r²SCAN+rVV10 relaxation in VASP, with the learned potential PET-MAD choosing the steps, 23 runs (165 to 171 atoms): 333 to 1,936 s each on 32 vCPUs (AMD EPYC, Intel Xeon).", "search for the step's paths with the learned potential PET-MAD and D3(BJ) (171 atoms): 9,872 s on 16 vCPUs (AMD EPYC).", "searches for saddles and their ends with a learned potential, and not DFT, 3 runs (171 atoms): 23 to 200 s each on one shared H100.", "turning groups about their bonds, with no energies: 4 s on 4 vCPUs (AMD EPYC).", "r²SCAN+rVV10 search for saddles and their ends in VASP, with the learned potential PET-MAD choosing the steps (171 atoms): 17,288 s on 32 vCPUs (AMD EPYC).", "rev-vdW-DF2 single point in VASP, after a rough start in RPBE, 8 runs (165 to 171 atoms): 337 to 1,273 s each on 16 vCPUs (AMD EPYC, Intel Xeon).", "RPBE single point in VASP, after a rough start in RPBE, 8 runs (165 to 171 atoms): 212 to 956 s each on 16 vCPUs (AMD EPYC, Intel Xeon).", "HSE06-D3(BJ) single point in VASP, after a rough start in RPBE, 8 runs (165 to 171 atoms): 769 to 8,045 s each on 32 vCPUs (AMD EPYC, Intel Xeon).", "rev-vdW-DF2 single point of a molecule in VASP, after a rough start in RPBE, 2 runs (2 to 6 atoms): 36 to 633 s each on 8 vCPUs (AMD EPYC).", "RPBE single point of a molecule in VASP, after a rough start in RPBE, 2 runs (2 to 6 atoms): 20 to 224 s each on 8 vCPUs (AMD EPYC).", "HSE06-D3(BJ) single point of a molecule in VASP, after a rough start in RPBE, 2 runs (2 to 6 atoms): 27 to 60 s each on 8 vCPUs (AMD EPYC, Intel Xeon).", "r²SCAN+rVV10 force constants by finite differences in VASP, 7 runs (165 to 171 atoms): 4,134 to 13,839 s each on 32 vCPUs (AMD EPYC, Intel Xeon).", "r²SCAN+rVV10 force constants by finite differences in VASP, 2 runs (2 to 6 atoms): 358 to 2,970 s each on 8 vCPUs (AMD EPYC)."]}